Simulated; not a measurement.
{"series": "Capture at the levels of Mn_i in SiGe, ordered as zinc blende (the real alloy is random)", "what_changes": "the charge", "about": "These values are gathered from the members' own records, and the series may have further members that aren't given here. A pair of members is compared in the methods that have both. The methods disagree on it if two put it in opposite orders, each by more than any stated margin, and it's otherwise too close to tell if one is within that margin. Signs are counted likewise. A percentage is null where the mean size is within the margin. Agreement between methods doesn't show that they're right.", "quantities": [{"quantity": "the level above the valence band, in eV", "methods_and_checks": ["DFT, in supercells of 120 to 224 sites, with the screened hybrid HSE06, r²SCAN with 1/ε∞ of exact exchange (DD-r²SCAN), the middle-range hybrid HISS and plain r²SCAN. Each has its own band edges and its own curves, along the line between the two charges' minima. A small v is a vacancy. HSE06's levels passed their lab check, missing 55 measured ones, mostly in Si, Ge and GaN, by 0.13 eV on average (10% of the gap), while HISS's and r²SCAN's failed it. HSE06's differences within a host missed by 0.14 eV, nearly their own mean size, its only three in oxides were about 0.4 eV too shallow, and no gate oxide or silicon nitride was checked."], "members": [{"member": "(+2/+1)", "note": "Its own record has further notes.", "HSE06": 0.37, "DD-r²SCAN": 0.28, "HISS": 0.56, "r²SCAN": 0.05}, {"member": "(+1/0)", "note": "Its own record has further notes. It's outside the gap in HISS.", "DD-r²SCAN": 0.81, "HISS": 1.36, "r²SCAN": 0.5}]}, {"quantity": "the mean of the two charges' relaxation energies, in eV", "methods_and_checks": ["DFT, in supercells of 120 to 224 sites, with the screened hybrid HSE06, r²SCAN with 1/ε∞ of exact exchange (DD-r²SCAN), the middle-range hybrid HISS and plain r²SCAN. Each has its own band edges and its own curves, along the line between the two charges' minima. A small v is a vacancy. These missed their lab check: 20 in HSE06, mostly in GaN, were too large by 0.17 eV on average (53% of their mean), as an offset and not a factor, though changes within a host were good to 28%."], "members": [{"member": "(+2/+1)", "note": "Its own record has further notes.", "HSE06": 0.09, "DD-r²SCAN": 0.09, "HISS": 0.1, "r²SCAN": 0.07}, {"member": "(+1/0)", "note": "Its own record has further notes. HISS's rests on an extended curve.", "HSE06": 0.09, "DD-r²SCAN": 0.1, "HISS": 0.1, "r²SCAN": 0.08}], "agreement": {"margin": 0.03, "all methods": {"on_each_member's_sign": {"disagree": 0}, "on_each_pair's_order": {"agree": 0, "disagree": 0}}, "DD-r²SCAN against HSE06": {"on_each_member's_sign": {"disagree": 0}, "on_each_pair's_order": {"agree": 0, "disagree": 0}, "mean_difference": 0.005, "mean_absolute_difference_as_percent_of_the_mean_size": 5.6, "mean_absolute_difference_in_changes_between_members_as_percent_of_their_mean_size": null}, "HISS against HSE06": {"on_each_member's_sign": {"disagree": 0}, "on_each_pair's_order": {"agree": 0, "disagree": 0}, "mean_difference": 0.01, "mean_absolute_difference_as_percent_of_the_mean_size": 11.1, "mean_absolute_difference_in_changes_between_members_as_percent_of_their_mean_size": null}, "r²SCAN against HSE06": {"on_each_member's_sign": {"disagree": 0}, "on_each_pair's_order": {"agree": 0, "disagree": 0}, "mean_difference": -0.015, "mean_absolute_difference_as_percent_of_the_mean_size": 16.7, "mean_absolute_difference_in_changes_between_members_as_percent_of_their_mean_size": null}}}, {"quantity": "the classical barrier to capturing an electron, in eV, where the level is in the gap and the curves give one under 2.5", "methods_and_checks": ["DFT, in supercells of 120 to 224 sites, with the screened hybrid HSE06, r²SCAN with 1/ε∞ of exact exchange (DD-r²SCAN), the middle-range hybrid HISS and plain r²SCAN. Each has its own band edges and its own curves, along the line between the two charges' minima. A small v is a vacancy. These missed their lab check: half of 16 in HSE06 were 0.12 to 2.3 eV where the measured activation energy is under 0.09, so a high one doesn't show that the real capture is slow."], "members": [{"member": "(+2/+1)", "note": "Its own record has further notes. HSE06's, DD-r²SCAN's, HISS's and r²SCAN's rest on an extended curve."}, {"member": "(+1/0)", "note": "Its own record has further notes. HSE06's, DD-r²SCAN's and r²SCAN's rest on an extended curve.", "HSE06": 0.0}]}, {"quantity": "the classical barrier to capturing a hole, in eV, where the level is in the gap and the curves give one under 2.5", "methods_and_checks": ["DFT, in supercells of 120 to 224 sites, with the screened hybrid HSE06, r²SCAN with 1/ε∞ of exact exchange (DD-r²SCAN), the middle-range hybrid HISS and plain r²SCAN. Each has its own band edges and its own curves, along the line between the two charges' minima. A small v is a vacancy. These missed their lab check: half of 16 in HSE06 were 0.12 to 2.3 eV where the measured activation energy is under 0.09, so a high one doesn't show that the real capture is slow."], "members": [{"member": "(+2/+1)", "note": "Its own record has further notes.", "r²SCAN": 0.0}, {"member": "(+1/0)", "note": "Its own record has further notes. HSE06's is over 2.5. DD-r²SCAN's and r²SCAN's rest on an extended curve."}]}]}